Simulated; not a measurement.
{"formula": "Ba2Mn(AsO4)2", "space_group": "P2_1/c", "property": "surface energy and band edges", "of": {"face": "(1 0 0)", "termination": "O, with Ba at 0.78 Å and BaAs at 1.59 Å beneath it as cut"}, "method": {"name": "r²SCAN+U (U = 1.7 eV on Mn) on a slab", "program": "dft"}, "notes": ["The cut isn't flat, but goes round some atoms.", "The cut breaks 14.9 Ba–O (2.69 to 3.11 Å) and 2.5 Mn–O (2.16 Å) bonds per nm², for the two new faces together.", "With a U, the d or f electrons at a face may have several states, and no other was sought.", "The slab is bare and stoichiometric. A learned potential (PET-OMat) chose its cut and starting positions, from which r²SCAN+U relaxed it, with its middle held.", "The remaining notes are on the crystal's structure and ground state.", "In our tests on oxides of divalent Mn or Ni, the gap in r²SCAN with a U was mostly too narrow, by up to 1.8 eV.", "r²SCAN+U can choose the wrong magnetic order, or give one to a crystal that really has none."], "caution": "Some of these results are doubtful; see the notes after them.", "values": {"surface_energy_J_per_m2": null, "ionisation_energy_eV": null, "electron_affinity_eV": null}, "structure": {"cell": {"a": 5.5, "b": 9.219, "c": 17.485, "beta": 107.91}, "sites": [["Ba", "4e", 0.0285, 0.1637, 0.2683], ["Ba", "4e", 0.1886, 0.6983, 0.9796], ["Mn", "4e", 0.4085, 0.0173, 0.1379], ["As", "4e", 0.1793, 0.0925, 0.9237], ["As", "4e", 0.4214, 0.1045, 0.6626], ["O", "4e", 0.1207, 0.6463, 0.6296], ["O", "4e", 0.2093, 0.103, 0.0217], ["O", "4e", 0.2446, 0.0346, 0.5736], ["O", "4e", 0.2357, 0.5731, 0.3898], ["O", "4e", 0.265, 0.6079, 0.8317], ["O", "4e", 0.3059, 0.2278, 0.1719], ["O", "4e", 0.3793, 0.0037, 0.7387], ["O", "4e", 0.3903, 0.2025, 0.8992]], "relaxed_in": "r²SCAN+U (U = 1.7 eV on Mn)", "starting_structure": "a calculated one from the Materials Project", "slab": {"atoms": 208, "thickness_A": 20.9, "surface_cell": {"a": 9.22, "b": 17.48, "gamma": 90.0}}}, "ground_state": {"method": "r²SCAN+U", "program": "dft", "energy_above_hull_meV_per_atom": 5, "magnetic_order": "antiferromagnetic"}, "notes_on_the_results": {"notes": ["More than 3.5 Å below the face, neighbouring atoms move 0.6 Å against each other as the slab relaxes, so it may no longer be a piece of this crystal. So its figures are unreliable, and none is given as a value."], "on_the_method": {"known_error": "None applies, since it gives no value."}}, "run_times": {"this_property": ["The learned potential PET-OMat, first guess at the structure, which DFT may not use (104 atoms): 17 s on 4 vCPUs (AMD EPYC).", "The learned potential PET-OMat, screening and relaxations of candidate slabs, 6 runs: from 7 s (at most 96 atoms) to 8.5 min (at most 200 atoms, 3 faces) on 16 vCPUs, summing to 18 min.", "r²SCAN+U relaxation in a fixed cell (104 atoms, 4 k-points, spin-polarised, cell with vacuum, 6 steps): 9 s on one H100 GPU.", "r²SCAN+U single point, 2 runs (104 atoms, spin-polarised): 52 s (18 k-points) and 2.6 min (6 k-points, cell with vacuum) on 16 vCPUs.", "r²SCAN+U single point, 2 runs (104 atoms, spin-polarised): 5 s (12 k-points) and 5 s (18 k-points) on one H100 GPU.", "r²SCAN+U relaxation in a fixed cell, 4 runs (spin-polarised, cell with vacuum): from 73 s (104 atoms, 2 k-points, 6 steps) to 15 min (208 atoms, 4 k-points, 9 steps) on 16 vCPUs, summing to 25 min.", "r²SCAN+U single point, 4 runs (6 k-points, spin-polarised, cell with vacuum): from 3.6 min (104 atoms) to 15 min (208 atoms) on 16 vCPUs, summing to 28 min.", "r²SCAN+U single point with band energies, 4 runs (spin-polarised): from 16 s (104 atoms, 4 k-points, bands at 1 k-point) to 44 min (208 atoms, 6 k-points, bands at 12 k-points, cell with vacuum) on 16 vCPUs, summing to 58 min.", "HSE06 single point with band energies (104 atoms, 4 k-points, bands at 1 k-point, spin-polarised): 2.7 min on 32 vCPUs (AMD EPYC).", "Together these used 37 vCPU-hours and 18 s of an H100.", "These runs were for 3 cuts of its faces together."]}}